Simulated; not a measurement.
{"formula": "LiH", "space_group": "Fm-3m", "property": "point defect", "of": {"defect": "Mg on Li's site"}, "method": {"name": "HSE06 supercell at one k-point, with the atoms held where r²SCAN left them after a search in PBEsol, and corrected for its size", "program": "VASP 6.6.1, with our DFT code for the band gap and the permittivities, and pydefect 0.10.1 for the correction"}, "notes": ["Charges from +1 to −1 were calculated, in a supercell of 96 atoms whose images lie 9.8 Å apart. There, at one mean-value k-point, away from Γ, VASP relaxed nine defect structures with PBEsol, and then, with r²SCAN, the best at each charge that the defect held. A relaxation stops, often at its first step in the second functional, once it is predicted to gain under 4 meV more in the first or 8 meV in the second, and that gain is counted. One that runs out of steps may have up to 50 meV left. The size correction (after Kumagai and Oba) uses a static permittivity of 13.4.", "Only the nearest neighbours are listed, so longer bonds may be left out.", "The remaining notes are on the crystal's structure and ground state.", "The gap in r²SCAN is typically 20 to 30% too narrow, by our tests."], "caution": "Some of these results are doubtful; see the notes after them.", "values": {"host_band_gap_eV": 3.97, "stable_charges": [1, 0], "further_charges_may_be_stable": true, "transition_levels": [{"charges": "+1/0", "above_valence_band_eV": 3.95, "below_conduction_band_eV": 0.02, "kind": "shallow donor"}]}, "structure": {"cell": {"a": 4.005}, "sites": [["Li", "4a", 0, 0, 0], ["H", "4b", 0.5, 0.5, 0.5]], "relaxed_in": "r²SCAN", "starting_structure": "a measured one, of the deuterated compound, from the Crystallography Open Database"}, "ground_state": {"method": "r²SCAN", "program": "our DFT code", "energy_above_hull_meV_per_atom": 0, "magnetic_order": "none"}, "notes_on_the_results": {"notes": ["VASP then ran HSE06 on two of the defect's structures and on the perfect cell, with the atoms held. Those are the states that were stable in r²SCAN or might become so, and the hybrid hasn't tested any other charge. The valence-band top is the perfect cell's highest level, moved by r²SCAN's step from its k-point to the true top, and the gap of 4.0 eV is HSE06's by our DFT code.", "As the Fermi level rises through the gap, the defect's charge goes from +1 to 0. (+1/0) is shallow: no deeper state of its electron was found, and a hydrogen-like model with a calculated band mass of 0.32 free-electron masses binds it by roughly 0.024 eV. No negative state was found to be stable in the gap.", "Counting from the valence-band top, the study from r²SCAN's energies, in the same gap, has (+1/0) shallow, about 0.024 eV from the conduction-band bottom by a hydrogen-like model.", "At a charge of +1, it has 6 H at 1.92 Å, where Li had 6 H at 2.00 Å.", "In HSE06 some of the charge is in a band at a charge of 0, so that state is left out.", "At a charge of −1 the extra electrons spread widely from each of the search's usual starting structures that settled in PBEsol, whose conduction band lies too low. So three distorted starting structures were relaxed again at a k-point where that band lies 0.77 eV higher. None gave a settled structure with those electrons localised in the gap. A DX centre isn't ruled out.", "These further numbers aren't settled. A state at a charge of 0 isn't counted, since some of the charge is in a band. If it is counted, then by HSE06's own states, at +1 and 0, (+1/0) lies 0.13 eV below the conduction-band bottom. The energy of so spread an electron depends on the cell. At its one k-point, the perfect crystal's lowest empty level lies 0.27 eV above the conduction-band bottom, and the electron gains up to 0.17 eV by exchange with itself.", "A shallow level's depth isn't the hybrid's own, since the model takes its mass and permittivity from the study in r²SCAN. HSE06 often makes so wide a gap too narrow, by a few tenths of an eV or, in the widest, by over 2 eV, so levels may lie further from one edge or both than is given, and one just inside the true gap may be missed.", "The remaining notes are on the crystal's structure and ground state.", "Its volume ends 5% smaller than in the measured structure from which it began, which is beyond the usual error."], "on_the_method": {"known_error": "Twenty donors' levels were 0.13 eV from measured ones on average, but the eight deeper than 0.1 eV were 0.3 off and the worst 1.2."}}, "run_times": {"this_property": ["Our DFT code, r²SCAN single point (2 atoms, 8×8×8 k-mesh): 3 s on 4 vCPUs (Intel Xeon).", "Our DFT code, HSE06 single point with band energies (2 atoms, 7×7×7 k-mesh, bands at 1 k-point): 3 s on 16 vCPUs (Intel Xeon).", "Our DFT code, r²SCAN single point with band energies (2 atoms, 10×10×10 k-mesh, bands at 4 k-points): 3 s on 4 vCPUs (Intel Xeon).", "Our DFT code, r²SCAN DFPT Γ-point phonons, permittivity and Born charges with their ground state (2 atoms, 8×8×8 k-mesh, 12×12×12 k-mesh for the density and further k-points of its own for the field's response): 8 s on 4 vCPUs (Intel Xeon).", "pydefect, finite-size charge corrections, 9 runs: 2 to 3 s each on 4 vCPUs (Intel Xeon), summing to 19 s.", "Its runs, timed or not, include those on the perfect crystal, and the semilocal search for the defect's structures."]}}